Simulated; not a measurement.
{"formula": "LaPaSe4", "space_group": "P4/mmm", "property": "Bader charges", "method": {"name": "r²SCAN+rVV10, with Bader's analysis of the density", "program": "our DFT code", "known_error": "In our tests on over 100 crystals, our DFT code's and VASP's mean charges of an element differed by 0.01 e in the median, and by about 0.3 e at most, in perchlorates, where our DFT code's match a calculation with all the electrons."}, "notes": ["A Bader charge is not an oxidation state: in a salt it's usually smaller, and in an alloy it also counts how the atoms share the space.", "Our own script averages the atoms' charges, and gives any maximum of the density on a bond between two like atoms of a non-metal or metalloid to those atoms.", "The values leave out spin–orbit coupling.", "The remaining notes are on the crystal's structure and ground state.", "Few compounds of Pa have been made, so a missing competing phase is likelier than usual.", "The ground state's two gaps alone don't show whether spin–orbit coupling has inverted the bands.", "With spin–orbit coupling a gap in r²SCAN+rVV10 is usually too narrow, unless the bands are inverted, so it needn't be nearer the real one than the gap without."], "caution": "The crystal's structure or ground state is in some doubt; see the notes after the results.", "structure": {"cell": {"a": 4.858, "c": 6.968}, "sites": [["La", "1a", 0, 0, 0], ["Pa", "1d", 0.5, 0.5, 0.5], ["Se", "4i", 0, 0.5, 0.2659]], "relaxed_in": "r²SCAN+rVV10", "starting_structure": "a calculated one from the Alexandria database"}, "values": {"mean_charges_e": {"La": 1.84, "Pa": 2.2, "Se": -1.01}, "mean_basin_volumes_Å3": {"La": 21.1, "Pa": 20.2, "Se": 30.8}}, "ground_state": {"method": "r²SCAN+rVV10", "program": "our DFT code", "energy_above_hull_meV_per_atom": 56, "magnetic_order": "none"}, "notes_on_the_results": {"notes": ["The remaining notes are on the crystal's structure and ground state.", "In r²SCAN+rVV10, a gap as narrow as this crystal's is often half the real one, or less."]}, "run_times": {"this_property": ["Our DFT code, r²SCAN+rVV10 single point with Bader charges (6 atoms, 256 k-points): 23 s on 4 vCPUs (Intel Xeon)."]}}